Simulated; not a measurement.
{"material": "amorphous SiO₂/largely crystalline HfO₂ with an oxide layer of 50% Be and 50% C, at 3.6×10¹⁴ cations/cm²", "family": "thinner and thicker dipole layers between amorphous silica and largely crystalline hafnia", "design": {"dopant": "Be", "codopant": "C", "share": 50, "cations": 4}, "added_cations_1e14_per_cm2": {"Be": 1.81, "C": 1.81}, "method": "Learned potentials made this structure. NEP89 quenched the two films, and PET-MAD relaxed them, and then, with every mass set to 25 u, melted the middle of the stack at 5000 K, held it at 3200 K for 4.5 ps, cooled it to 1400 K in 9 ps and then to 100 K, and relaxed it. r²SCAN at 500 eV (PAW, Γ point, dipole correction) then relaxed it for up to 12 steps, towards 0.12 eV/Å. Atoms tagged 0 stayed where the potentials put them, and those tagged 2 moved as one body. The undoped stacks' and crystalline oxides' values were calculated beforehand in the DFT code, with the same PAW files. A threshold shift is the vacuum step of a blank, which is the same stack with a layer of HfO₂, less this stack's. In trials with C alone, at eight cations a cell, no chain of bonds joined the silica to the hafnia in 12 of 16 cells. The shift of such a cell is that of two separate faces with the oxide between them, and not of a bonded gate stack. About half of the carbon was free CO₂. The blank's layer has as many cations as this one. What HSE06 adds to the blank is taken from a blank with eight. No cell was tested for whether bonds still join the silica to the hafnia.", "check_against_measurements": "At this dose the method failed its check. With La, Al and Y, mean shifts from the blank were 0.165 V off, where predicting no shift gives 0.166, though the three came out in the measured order. From the stack with no layer, which wasn't the check's zero, they were 0.05 V off. The measured values were interpolated or scaled from other doses, and the other elements and quantities are unchecked at this one. No measured shift was compared for Be. No measured shift was compared for C.", "limits": "There is no silicon channel, gate metal or fixed charge, and the layer was put at the interface by hand. The potentials have no explicit long-range electrostatics. PET-MAD's energies favour large dipoles more than r²SCAN's do, so it probably exaggerates differences between layers. The slab's free faces can set its gap. The melt's height is fixed by an assumed volume for each oxide, which the added thickness mostly repeats.", "note": "This is one small glass. Its step scatters from glass to glass by 0.6 to 1.2 V, depending on the layer, so only the mean of many is a prediction. A state's shares are as the DFT code divides it among the atoms, and another division would give other shares.", "zero_of_the_shifts": "The blank only adds HfO₂ to HfO₂, which should shift nothing, yet its vacuum step lies 0.21 ± 0.05 V from that of the stack with no layer, for an unknown cause. So the zero of these shifts is unsure by about that much, and those from the blank were mostly more negative than the measured ones. This layer's mean shift is negative from the blank and positive from the stack with no layer, so the calculation doesn't show which way it moves a threshold.", "threshold_shift_of_all_cells_V": {"mean": -0.078, "standard_error": 0.097, "cells": 120, "mean_from_the_stack_with_no_layer": 0.145}, "r2SCAN": {"vacuum_step_hafnia_less_silica_eV": -0.175, "slab_gap_eV": 3.253, "highest_filled_state_shares": {"O": 0.95, "Si": 0.0, "Hf": 0.05, "C": 0.0, "Be": 0.0}, "lowest_empty_state_shares": {"O": 0.48, "Si": 0.01, "Hf": 0.5, "C": 0.0, "Be": 0.01}, "threshold_shift_V": -1.643, "largest_force_left_eV_per_angstrom": 0.089, "dopants": {"Be": {"effective_coordination_number": 3.42, "oxygen_bond_angstrom": 1.582, "share_of_its_oxygens_on_Si": 0.14, "share_of_its_oxygens_on_Hf": 1.0}, "C": {"effective_coordination_number": 2.82, "oxygen_bond_angstrom": 1.278, "share_of_its_oxygens_on_Si": 0.5, "share_of_its_oxygens_on_Hf": 0.33}}, "Si_O_Si_bridges": 44, "oxygens_on_one_Si": 8, "O_O_bonds": 0}, "structure_from_the_learned_potentials": {"cell_angstrom": [10.5, 10.5, 28.0], "elements": "O O O Si O O Si Si O O O O O O Si O O Si Si O O O Si O O Si Si Si Si O O O Si Si O O O O O O O O O Si O Si O O O O O O Si Si Si O Si O Si O Si O O Si O Si Si O O O O O O O Hf Hf O O O Hf O O O Hf O Hf Hf O O O O Hf O Hf O O Hf O Hf O Hf O O Hf O Hf O O O O O O Hf O O O O Hf Hf Hf O O O O O Hf O Hf O O O Hf Hf Hf O O Hf O Hf O O O O O O C O O Be C O O O Be", "tags": "0101010001001100011110011111000000101000011100110011001110000000111100112121111221111222211111112111122221221222211122112221111212112112212211211111111111", "positions_angstrom": [[1.491, 1.993, 8.92], [3.772, 2.78, 12.525], [9.067, 2.102, 5.415], [4.283, 8.591, 12.095], [9.126, 8.83, 7.572], [2.492, 4.884, 14.171], [10.117, 4.784, 8.296], [3.852, 3.66, 6.584], [1.049, 8.034, 7.639], [5.758, 8.62, 9.226], [8.272, 7.332, 5.572], [5.706, 0.946, 8.142], [7.38, 2.044, 10.031], [0.428, 10.107, 9.156], [5.2, 6.271, 7.198], [8.322, 10.027, 5.377], [3.523, 3.583, 8.144], [0.703, 0.936, 10.019], [1.06, 5.302, 13.571], [0.76, 4.558, 12.185], [7.715, 7.658, 10.674], [2.605, 4.09, 5.671], [10.39, 8.672, 8.575], [1.734, 0.809, 11.304], [9.247, 6.024, 11.776], [8.405, 1.977, 11.336], [6.716, 8.871, 10.469], [9.854, 4.609, 11.392], [1.323, 4.971, 6.046], [8.034, 4.657, 5.768], [4.728, 7.453, 6.192], [4.507, 6.543, 8.646], [7.152, 0.854, 8.893], [3.943, 8.838, 6.488], [3.586, 8.194, 10.655], [4.949, 4.838, 6.494], [10.233, 4.579, 9.844], [9.481, 3.463, 7.592], [6.614, 1.457, 5.696], [8.233, 0.871, 7.674], [0.058, 4.29, 5.306], [7.531, 10.142, 9.92], [10.245, 4.781, 14.523], [4.271, 8.033, 9.21], [1.112, 4.947, 7.674], [1.286, 8.006, 6.026], [9.825, 1.433, 10.685], [2.713, 3.754, 10.734], [4.82, 10.1, 6.061], [6.773, 6.34, 7.459], [8.771, 3.509, 11.775], [10.17, 7.757, 9.901], [9.26, 3.594, 5.975], [5.319, 1.043, 6.551], [2.824, 2.825, 9.337], [1.321, 9.346, 12.895], [2.225, 0.136, 12.703], [9.29, 6.03, 7.657], [9.034, 8.709, 5.948], [0.013, 8.662, 5.298], [8.076, 6.075, 6.575], [2.578, 8.879, 5.638], [1.52, 6.485, 5.549], [8.101, 0.973, 6.051], [5.845, 8.955, 11.825], [0.28, 8.34, 13.544], [9.209, 7.506, 11.189], [9.556, 8.416, 12.476], [3.565, 8.89, 8.067], [4.25, 2.17, 6.155], [2.332, 0.922, 14.127], [7.9, 1.343, 12.759], [6.911, 5.424, 21.995], [7.019, 8.84, 17.616], [4.199, 5.661, 22.095], [5.481, 1.946, 17.115], [1.051, 6.9, 13.585], [10.334, 8.683, 15.031], [10.358, 6.576, 16.802], [4.315, 1.758, 22.135], [8.223, 0.309, 22.137], [9.793, 3.88, 17.992], [2.63, 6.084, 16.69], [0.88, 8.182, 17.062], [8.522, 10.38, 15.612], [6.98, 7.351, 21.309], [1.417, 3.617, 20.526], [5.277, 7.374, 22.528], [10.497, 3.541, 22.114], [5.124, 5.898, 15.44], [3.423, 9.605, 19.881], [0.804, 5.1, 17.724], [7.149, 5.43, 16.75], [3.535, 7.008, 15.042], [8.444, 1.131, 19.691], [4.912, 7.257, 18.017], [9.573, 9.132, 21.93], [2.416, 4.388, 18.911], [4.973, 9.216, 18.448], [4.909, 8.512, 15.522], [8.078, 3.728, 17.209], [8.039, 8.109, 22.702], [8.326, 6.234, 20.164], [9.189, 5.161, 21.689], [5.706, 2.008, 20.702], [2.387, 2.949, 14.944], [2.729, 2.168, 21.053], [4.909, 5.448, 20.28], [5.803, 0.612, 15.353], [2.345, 5.074, 21.532], [2.994, 0.05, 22.294], [8.498, 9.065, 20.22], [6.401, 3.93, 20.547], [3.823, 1.997, 15.859], [1.604, 7.153, 18.769], [6.789, 3.447, 18.693], [10.272, 6.821, 22.175], [4.188, 8.988, 21.764], [3.86, 10.334, 15.382], [7.553, 1.382, 14.808], [4.646, 3.708, 22.609], [5.507, 0.069, 22.255], [8.034, 3.348, 21.593], [3.984, 0.069, 17.331], [10.228, 9.613, 17.796], [8.383, 10.367, 17.942], [1.45, 3.613, 16.441], [9.4, 1.853, 21.472], [6.115, 0.444, 18.655], [0.221, 0.403, 22.082], [2.431, 8.731, 15.753], [6.538, 7.337, 16.263], [6.843, 0.168, 20.629], [3.908, 5.512, 18.152], [0.375, 2.667, 14.124], [2.892, 7.401, 21.99], [1.702, 0.272, 20.561], [7.709, 1.649, 17.028], [1.309, 6.879, 20.783], [5.814, 8.822, 20.362], [0.495, 1.818, 19.975], [0.184, 5.209, 20.065], [0.851, 8.848, 20.898], [7.8, 7.859, 14.975], [3.943, 2.034, 10.358], [3.527, 2.862, 11.347], [8.961, 3.11, 15.156], [3.752, 10.039, 12.672], [8.802, 8.941, 15.159], [10.042, 3.483, 14.599], [6.435, 3.159, 15.666], [4.773, 4.002, 17.287], [3.917, 7.445, 13.125], [5.804, 4.615, 16.09]]}, "structure_after_r2SCAN": {"cell_angstrom": [10.5, 10.5, 28.0], "elements": "O O O Si O O Si Si O O O O O O Si O O Si Si O O O Si O O Si Si Si Si O O O Si Si O O O O O O O O O Si O Si O O O O O O Si Si Si O Si O Si O Si O O Si O Si Si O O O O O O O Hf Hf O O O Hf O O O Hf O Hf Hf O O O O Hf O Hf O O Hf O Hf O Hf O O Hf O Hf O O O O O O Hf O O O O Hf Hf Hf O O O O O Hf O Hf O O O Hf Hf Hf O O Hf O Hf O O O O O O C O O Be C O O O Be", "tags": "0101010001001100011110011111000000101000011100110011001110000000111100112121111221111222211111112111122221221222211122112221111212112112212211211111111111", "positions_angstrom": [[1.491, 1.993, 8.92], [3.76, 2.707, 12.52], [9.067, 2.102, 5.415], [4.274, 8.574, 12.046], [9.126, 8.83, 7.572], [2.512, 4.883, 14.022], [10.117, 4.784, 8.296], [3.852, 3.66, 6.584], [1.049, 8.034, 7.639], [5.764, 8.637, 9.172], [8.272, 7.332, 5.572], [5.706, 0.946, 8.142], [7.37, 2.076, 9.974], [0.42, 10.105, 9.143], [5.2, 6.271, 7.198], [8.322, 10.027, 5.377], [3.523, 3.583, 8.144], [0.693, 0.941, 9.993], [1.066, 5.293, 13.481], [0.737, 4.576, 12.089], [7.702, 7.642, 10.566], [2.605, 4.09, 5.671], [10.39, 8.672, 8.575], [1.731, 0.819, 11.26], [9.18, 6.026, 11.748], [8.397, 1.986, 11.273], [6.713, 8.867, 10.428], [9.802, 4.618, 11.375], [1.323, 4.971, 6.046], [8.034, 4.657, 5.768], [4.728, 7.453, 6.192], [4.507, 6.543, 8.646], [7.152, 0.854, 8.893], [3.943, 8.838, 6.488], [3.567, 8.251, 10.602], [4.949, 4.838, 6.494], [10.183, 4.569, 9.83], [9.481, 3.463, 7.592], [6.614, 1.457, 5.696], [8.233, 0.871, 7.674], [0.058, 4.29, 5.306], [7.531, 10.152, 9.919], [10.268, 4.742, 14.427], [4.282, 8.039, 9.193], [1.112, 4.947, 7.674], [1.286, 8.006, 6.026], [9.817, 1.47, 10.612], [2.734, 3.726, 10.74], [4.82, 10.1, 6.061], [6.773, 6.34, 7.459], [8.733, 3.507, 11.755], [10.17, 7.725, 9.868], [9.26, 3.594, 5.975], [5.319, 1.043, 6.551], [2.831, 2.811, 9.333], [1.361, 9.243, 12.678], [2.204, 0.083, 12.63], [9.29, 6.03, 7.657], [9.034, 8.709, 5.948], [0.013, 8.662, 5.298], [8.076, 6.075, 6.575], [2.578, 8.879, 5.638], [1.52, 6.485, 5.549], [8.101, 0.973, 6.051], [5.84, 8.924, 11.778], [0.278, 8.335, 13.41], [9.176, 7.494, 11.134], [9.524, 8.452, 12.374], [3.565, 8.89, 8.067], [4.25, 2.17, 6.155], [2.246, 0.85, 14.045], [7.898, 1.271, 12.629], [6.916, 5.43, 21.767], [7.039, 8.804, 17.409], [4.204, 5.668, 21.867], [5.497, 1.932, 16.924], [0.992, 6.88, 13.476], [10.358, 8.756, 14.877], [10.411, 6.599, 16.565], [4.32, 1.765, 21.906], [8.228, 0.316, 21.909], [9.824, 3.897, 17.731], [2.663, 6.04, 16.517], [0.896, 8.217, 16.88], [8.525, 10.354, 15.491], [6.985, 7.358, 21.081], [1.422, 3.624, 20.298], [5.282, 7.38, 22.3], [10.502, 3.548, 21.886], [5.161, 5.867, 15.225], [3.428, 9.602, 19.65], [0.834, 5.126, 17.513], [7.182, 5.407, 16.512], [3.561, 6.975, 14.926], [8.453, 1.147, 19.471], [4.92, 7.238, 17.776], [9.578, 9.138, 21.702], [2.437, 4.406, 18.704], [4.994, 9.195, 18.233], [4.938, 8.496, 15.33], [8.099, 3.711, 16.996], [8.044, 8.116, 22.474], [8.331, 6.241, 19.936], [9.194, 5.167, 21.461], [5.711, 2.014, 20.474], [2.412, 2.921, 14.769], [2.734, 2.174, 20.825], [4.914, 5.455, 20.052], [5.821, 0.566, 15.168], [2.35, 5.08, 21.304], [2.999, 0.057, 22.066], [8.503, 9.071, 19.992], [6.406, 3.936, 20.319], [3.867, 1.969, 15.627], [1.62, 7.182, 18.548], [6.806, 3.461, 18.481], [10.277, 6.827, 21.947], [4.193, 8.994, 21.536], [3.883, 10.316, 15.204], [7.553, 1.353, 14.675], [4.651, 3.715, 22.381], [5.512, 0.075, 22.027], [8.039, 3.355, 21.365], [4.008, 0.074, 17.143], [10.266, 9.642, 17.636], [8.401, 10.342, 17.759], [1.508, 3.584, 16.263], [9.405, 1.86, 21.244], [6.144, 0.418, 18.429], [0.226, 0.41, 21.854], [2.462, 8.71, 15.591], [6.583, 7.318, 16.049], [6.848, 0.175, 20.401], [3.964, 5.474, 17.966], [0.393, 2.646, 13.936], [2.897, 7.408, 21.762], [1.707, 0.278, 20.333], [7.709, 1.645, 16.841], [1.314, 6.885, 20.555], [5.819, 8.829, 20.133], [0.505, 1.825, 19.742], [0.19, 5.217, 19.816], [0.856, 8.854, 20.67], [7.84, 7.853, 14.754], [3.956, 2.006, 10.34], [3.535, 2.818, 11.34], [8.98, 3.057, 14.976], [3.757, 10.025, 12.638], [8.818, 8.944, 14.999], [10.063, 3.442, 14.441], [6.453, 3.134, 15.448], [4.795, 3.971, 17.069], [3.888, 7.377, 12.988], [5.844, 4.594, 15.874]]}, "run_times": ["melt and quench of 2 cells with the learned potential PET-MAD, 64 runs (154 atoms): 2,190 to 4,213 s each on 4 vCPUs (AMD EPYC, Intel Xeon).", "r²SCAN relaxation, 121 runs (154 atoms): 111 to 4,008 s each on 16 vCPUs (AMD EPYC, Intel Xeon).", "HSE06 single point, 4 runs (154 atoms): 328 to 388 s each on 16 vCPUs (AMD EPYC)."]}